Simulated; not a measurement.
{"formula": "ScIr2Ga7", "space_group": "I4/mmm", "property": "Bader charges", "method": {"name": "r²SCAN, with Bader's analysis of the density", "program": "our DFT code", "known_error": "In our tests on over 100 crystals, our DFT code's and VASP's mean charges of an element differed by 0.01 e in the median, and by about 0.3 e at most, in perchlorates, where our DFT code's match a calculation with all the electrons."}, "notes": ["Sites are numbered by element in the order of the structure's list, and are given only where an element's atoms differ by 0.05 e or more.", "A Bader charge is not an oxidation state: in a salt it's usually smaller, and in an alloy it also counts how the atoms share the space.", "Our own script averages the atoms' charges, and gives any maximum of the density on a bond between two like atoms of a non-metal or metalloid to those atoms.", "Electrons between the atoms, as in an electride, count as an atom's unless the density has a maximum there.", "The values leave out spin–orbit coupling."], "values": {"mean_charges_e": {"Sc": 1.45, "Ir": -1.43, "Ga": 0.2}, "charges_of_unlike_sites_e": {"Ga1": -0.6, "Ga2": 0.66, "Ga3": 0.17}, "mean_basin_volumes_Å3": {"Sc": 11.3, "Ir": 23.1, "Ga": 16.1}}, "structure": {"cell": {"a": 4.153, "c": 19.749}, "sites": [["Sc", "2a", 0, 0, 0], ["Ir", "4e", 0, 0, 0.1696], ["Ga", "2b", 0, 0, 0.5], ["Ga", "4d", 0, 0.5, 0.25], ["Ga", "8g", 0, 0.5, 0.1023]], "relaxed_in": "r²SCAN", "starting_structure": "a calculated one, made by putting other elements into a structure from the Materials Project or the Crystallography Open Database and relaxing it with the learned potential PET-OMat"}, "ground_state": {"method": "r²SCAN", "program": "our DFT code", "energy_above_hull_meV_per_atom": 49, "magnetic_order": "none"}, "run_times": {"this_property": ["Our DFT code, r²SCAN single point with Bader charges (10 atoms, 576 k-points): 35 s on 4 vCPUs (AMD EPYC)."]}}